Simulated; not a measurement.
{"formula": "LaH2", "space_group": "Fm-3m", "property": "relaxed structure and ground state", "method": {"name": "rVV10", "program": "VASP 6.6.1", "in_general": "The crystal is relaxed with density functional theory in VASP, a plane-wave PAW code, using rVV10, a nonlocal van der Waals functional, with spin. DFT starts from a learned potential's guess (PET-MAD or PET-OMat) where that lies near the starting structure, and from the starting structure too where the guess goes far. A few collinear magnetic orders are tried wherever a moment survives, and the relaxation keeps the starting symmetry unless such an order lowers it. All this is at 0 K, for perfectly ordered crystals, without zero-point energy, spin–orbit coupling or a Hubbard U. VASP gives the energies, forces and stresses, and our own optimiser moves the atoms and the cell, with the stress corrected for the finite cutoff."}, "structure": {"cell": {"a": 5.687}, "sites": [["La", "4a", 0, 0, 0], ["H", "8c", 0.25, 0.25, 0.25]], "relaxed_in": "rVV10", "starting_structure": "a measured one from the Crystallography Open Database", "before_relaxation": {"space_group": "Fm-3m", "cell": {"a": 5.658}, "sites": [["La", "4a", 0, 0, 0], ["H", "8c", 0.25, 0.25, 0.25]]}}, "values": {"volume_Å3_per_atom": 15.33, "density_g_per_cm3": 5.09, "formation_energy_eV_per_atom": -0.679, "band_gap_eV": 0.0, "magnetic_order": "none"}, "measured": ["Measured at an unlisted temperature: a = 5.658 Å (Zeitschrift für Physikalische Chemie (Frankfurt Am Main) 114, 45, 1979; COD 1538926). The relaxed volume is 1.6% larger."], "notes_on_the_results": {"notes": ["Relaxed LaH₂: space group Fm-3m, 3 atoms in the primitive cell, 15.33 Å³ per atom, 5.09 g/cm³", "Neighbours: La has 8 H at 2.46 Å and 12 La at 4.02 Å [LaH₈ cube]. H has 4 La at 2.46 Å.", "Formation energy: −0.679 eV per atom, from double hcp La (space group P6_3/mmc) and H₂ molecules.", "Magnetism: no moments. Weak ones appear on a coarse mesh of k-points, but not on the finest.", "Band gap (rVV10): none, so it is a metal. The density of states at the Fermi level, averaged over about 0.1 eV, is 0.34 per eV per atom."]}, "run_times": {"this_calculation": ["VASP, rVV10 single point, 3 runs (3 atoms, light settings): from 17 s (8×8×8 k-mesh) to 26 s (5×5×5 k-mesh, spin-polarised) on 16 vCPUs, summing to 63 s.", "The learned potential PET-OMat, finite-difference Hessian to precondition DFT's relaxation, 3 runs (3 atoms): 9 to 12 s each on 4 vCPUs (AMD EPYC), summing to 30 s.", "VASP, rVV10 relaxation, 3 runs (3 atoms, spin-polarised, 3 steps): from 40 s (432 k-points) to 1.8 min (13×13×13 k-mesh) on 16 vCPUs (Intel Xeon), summing to 3.2 min.", "VASP, rVV10 single point with band energies (3 atoms, 1,024 k-points, bands at 96 k-points): 17 s on 16 vCPUs (Intel Xeon).", "Together these used 75 vCPU-minutes."]}}